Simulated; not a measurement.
{"formula": "FeMoO4", "space_group": "P2/c", "property": "surface energy and band edges", "of": {"face": "(1 1 0)", "termination": "2 O, with FeMo at 0.25 Å beneath it as cut"}, "method": {"name": "r²SCAN+U (U = 2.5 eV on Fe and 2.7 eV on Mo) on a slab", "program": "dft"}, "notes": ["Those differ slightly, which adds to the error of any difference between the runs, and can by itself fail a check.", "The cut breaks 10.9 Fe–O (2.14 to 2.19 Å) and 10.9 Mo–O (1.90 to 2.17 Å) bonds per nm², for the two new faces together.", "In the slab, the orbitals that have a U started from the crystal's own filling. The free atoms were slightly shaken. The outer ions' other fillings weren't searched, and one may lie lower.", "The slab is bare and stoichiometric. A learned potential (PET-OMat) chose its cut and starting positions, from which r²SCAN+U relaxed it.", "The remaining notes are on the crystal's structure and ground state.", "In our tests on oxides, the gap in r²SCAN with a U missed measured ones by 0.5 eV on average, and was about as often too wide as too narrow.", "r²SCAN+U can choose the wrong magnetic order, or give one to a crystal that really has none."], "caution": "Some of these results are doubtful; see the notes after them.", "structure": {"cell": {"a": 4.75, "b": 5.691, "c": 4.95, "beta": 90.4}, "sites": [["Fe", "2e", 0, 0.177, 0.25], ["Mo", "2f", 0.5, 0.6863, 0.25], ["O", "4g", 0.2452, 0.1237, 0.8952], ["O", "4g", 0.2871, 0.3909, 0.437]], "relaxed_in": "r²SCAN+U (U = 2.5 eV on Fe and 2.7 eV on Mo)", "starting_structure": "a calculated one from the Materials Cloud three-dimensional crystals database, as copied in the data set Massive Atomic Diversity", "slab": {"atoms": 72, "thickness_A": 10.9, "surface_cell": {"a": 4.95, "b": 14.83, "gamma": 89.7}}}, "values": {"surface_energy_J_per_m2": null, "ionisation_energy_eV": null, "electron_affinity_eV": null}, "ground_state": {"method": "r²SCAN+U", "program": "dft", "energy_above_hull_meV_per_atom": 10, "magnetic_order": "antiferromagnetic"}, "notes_on_the_results": {"notes": ["The slab, or the cell that it's set against, may not have kept the crystal's state of spins and orbitals. So its figures are unreliable, and none is given as a value."], "on_the_method": {"known_error": "None applies, since it gives no value."}}, "run_times": {"this_property": ["The learned potential PET-OMat, first guess at the structure, which DFT may not use (24 atoms): 11 s on 4 vCPUs (AMD EPYC).", "The learned potential PET-OMat, screening and relaxations of candidate slabs, 4 runs: from 90 s (at most 96 atoms, 1 face) to 9.6 min (at most 200 atoms, 4 faces) on 16 vCPUs, summing to 20 min.", "r²SCAN+U relaxation in a fixed cell, 7 runs (spin-polarised): from 2.5 min (24 atoms, 60 k-points, 7 steps) to 13 min (48 atoms, 8 k-points, cell with vacuum, 22 steps) on 16 vCPUs (AMD EPYC), summing to 50 min.", "r²SCAN+U single point, 9 runs (spin-polarised): from 19 s (24 atoms, 75 k-points) to 4.9 min (72 atoms, 15 k-points, cell with vacuum) on 16 vCPUs (AMD EPYC), summing to 13 min.", "r²SCAN+U single point with band energies (72 atoms, 15 k-points, bands at 22 k-points, spin-polarised, cell with vacuum): 6.9 min on 16 vCPUs (AMD EPYC).", "r²SCAN+U single point with band energies (24 atoms, 30 k-points, bands at 1 k-point, spin-polarised): 24 s on 4 vCPUs (AMD EPYC).", "HSE06 single point with band energies (24 atoms, 30 k-points, bands at 2 k-points, spin-polarised): 1.7 min on 16 vCPUs (AMD EPYC).", "PBEsol+U single point, 2 runs (24 atoms, 12 k-points, spin-polarised): 13 s each on 4 vCPUs (AMD EPYC).", "PBEsol+U search for the lowest filling of the orbitals (24 atoms, 12 k-points, spin-polarised, light settings): 50 s on 4 vCPUs (AMD EPYC).", "HSE06 single point with band energies (24 atoms, 30 k-points, bands at 2 k-points, spin-polarised): 4.5 min on 16 vCPUs (AMD EPYC).", "HSE06 single point (48 atoms, 6 k-points, spin-polarised, cell with vacuum): 88 min on 16 vCPUs (AMD EPYC).", "r²SCAN+U relaxation in a fixed cell, with its SCF unconverged (72 atoms, 8 k-points, spin-polarised, cell with vacuum): 36 min on 16 vCPUs (AMD EPYC).", "r²SCAN+U relaxation in a fixed cell (72 atoms, 8 k-points, spin-polarised, cell with vacuum, 9 steps): 2.2 h on 32 vCPUs (AMD EPYC).", "Together these used 129 vCPU-hours.", "These runs were for 4 cuts of its faces together."]}}